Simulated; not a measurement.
{"formula": "Mn3Ni12Sb", "space_group": "P4/mmm", "property": "electric field gradients and quadrupole couplings", "method": {"name": "r²SCAN", "program": "our DFT code", "known_error": "In our tests on 74 crystals, none a known magnet or with a U, 83 quadrupole couplings lay typically 10% from the measured ones, but small ones can be far off, and in four salts with nearly degenerate d orbitals Fe's Mössbauer splittings were mostly 1.6 to 3 times too large."}, "notes": ["The gradients are for atoms at rest. Vzz is the tensor's principal value of largest size. A coupling is the size of eQVzz/h, for the isotope's tabulated quadrupole moment Q (Stone, IAEA, INDC(NDS)-0833, 2021). A site's number counts its element's sites in the structure's order.", "Spin–orbit coupling is left out, which can move the gradients at and beside Sb. In our tests it moved some heavy elements' by next to nothing, and Bi's in Bi₂Se₃ by over half.", "The gradients are those of the magnetic state, whose order, uneven filling of the orbitals or slight distortion can give a site a gradient or an asymmetry that the structure's symmetry forbids. Where it makes a site's atoms differ, the largest is given. An NQR line leaves out the hyperfine field of that order, which would split it.", "The remaining notes are on the crystal's structure and ground state.", "r²SCAN can give a metal moments that are too large, or that the real one lacks, and can choose the wrong order."], "caution": "Some of these results are doubtful; see the notes after them.", "structure": {"cell": {"a": 3.601, "c": 14.252}, "sites": [["Mn", "1a", 0, 0, 0], ["Mn", "2g", 0, 0, 0.2434], ["Ni", "1c", 0.5, 0.5, 0], ["Ni", "1d", 0.5, 0.5, 0.5], ["Ni", "2h", 0.5, 0.5, 0.246], ["Ni", "4i", 0, 0.5, 0.1224], ["Ni", "4i", 0, 0.5, 0.367], ["Sb", "1b", 0, 0, 0.5]], "relaxed_in": "r²SCAN", "starting_structure": "a calculated one from the Alexandria database"}, "values": {"sites": {"Mn1": {"Vzz_1e21_V_per_m2": -0.13, "asymmetry": 0.0, "isotope": "55Mn", "quadrupole_coupling_size_MHz": 1.03, "highest_NQR_line_MHz": 0.308}, "Mn2": {"Vzz_1e21_V_per_m2": null}, "Ni1": {"Vzz_1e21_V_per_m2": 1.11, "asymmetry": 0.0, "isotope": "61Ni", "quadrupole_coupling_size_MHz": 4.34, "highest_NQR_line_MHz": 2.17}, "Ni2": {"Vzz_1e21_V_per_m2": -4.2, "asymmetry": 0.0, "isotope": "61Ni", "quadrupole_coupling_size_MHz": 16.4, "highest_NQR_line_MHz": 8.22}, "Ni3": {"Vzz_1e21_V_per_m2": 1.57, "asymmetry": 0.0, "isotope": "61Ni", "quadrupole_coupling_size_MHz": 6.15, "highest_NQR_line_MHz": 3.07}, "Ni4": {"Vzz_1e21_V_per_m2": 1.22, "asymmetry": 0.67, "isotope": "61Ni", "quadrupole_coupling_size_MHz": 4.78, "highest_NQR_line_MHz": 2.56}, "Ni5": {"Vzz_1e21_V_per_m2": -1.5, "asymmetry": 0.4, "isotope": "61Ni", "quadrupole_coupling_size_MHz": 5.86, "highest_NQR_line_MHz": 3.01}, "Sb": {"Vzz_1e21_V_per_m2": 3.93, "asymmetry": 0.0, "Vzz_axis": "along c", "isotope": "121Sb", "quadrupole_coupling_size_MHz": 51.6, "highest_NQR_line_MHz": 15.5}}}, "ground_state": {"method": "r²SCAN", "program": "our DFT code", "energy_above_hull_meV_per_atom": 12, "magnetic_order": "ferromagnetic"}, "notes_on_the_results": {"notes": ["In 10²¹ V/m², Vzz comes out as +0.17 (asymmetry 0.00) at Mn2. That isn't given as a value, since it changes much with the k-points.", "By Löwdin's projections, Sb's p orbital along the axis of Vzz holds 1.23 electrons, and the two across it 1.22 each on average. These counts move charge from anions to cations, so they compare only between sites with like neighbours, and to about 0.03 electron. In our tests an imbalance of under 0.2 electron followed the gradient poorly.", "The gradient at Ni1, Ni2, Ni3, Ni4 and Ni5 is less sure than the known error says. In our repeats of gradients over 0.3 × 10²¹ V/m² that passed our other checks, our DFT code's and VASP's sizes differed by over a quarter at 17 of 48 sites of Ni and 12 of 44 of Ir, against 4% of all others.", "At Mn1, Ni1, Ni2, Ni3, Ni4 and Ni5, a coarser mesh of k-points may change the gradient by up to a quarter, or by 0.04 × 10²¹ V/m² where it is small."]}, "run_times": {"this_property": ["Our DFT code, r²SCAN single point with electric field gradients, 2 runs (16 atoms, spin-polarised): 43 s (484 k-points) and 95 s (972 k-points) on 16 vCPUs (AMD EPYC).", "Our DFT code, r²SCAN single point (16 atoms, 1,296 k-points, spin-polarised): 96 s on 16 vCPUs (AMD EPYC).", "Together these used 62 vCPU-minutes."]}}